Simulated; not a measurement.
{"formula": "Sr2CuAu4Sn3", "space_group": "P-4m2", "property": "electric field gradients and quadrupole couplings", "method": {"name": "r²SCAN", "program": "dft", "known_error": "These runs use's own PAW data, which differ from the ground state's."}, "notes": ["The gradients are for atoms at rest. Vzz is the tensor's principal value of largest size. A coupling is the size of eQVzz/h, for the isotope's tabulated quadrupole moment Q (Stone, IAEA, INDC(NDS)-0833, 2021). A site's number counts its element's sites in the structure's order.", "Spin–orbit coupling is left out, which can move the gradients at and beside Au and Sn. In our tests it moved some heavy elements' by next to nothing, and Bi's in Bi₂Se₃ by over half."], "caution": "Some of these results are doubtful; see the notes after them.", "structure": {"cell": {"a": 4.692, "c": 10.843}, "sites": [["Sr", "2g", 0, 0.5, 0.2476], ["Cu", "1a", 0, 0, 0], ["Au", "1c", 0.5, 0.5, 0.5], ["Au", "1d", 0, 0, 0.5], ["Au", "2g", 0, 0.5, 0.8814], ["Sn", "1b", 0.5, 0.5, 0], ["Sn", "2g", 0, 0.5, 0.6341]], "relaxed_in": "r²SCAN", "starting_structure": "a calculated one from the Alexandria database"}, "values": {"sites": {"Sr": {"Vzz_1e21_V_per_m2": -0.45, "asymmetry": 0.08, "isotope": "87Sr", "quadrupole_coupling_size_MHz": 3.35, "highest_NQR_line_MHz": 0.558}, "Cu": {"Vzz_1e21_V_per_m2": 2.87, "asymmetry": 0.0, "isotope": "63Cu", "quadrupole_coupling_size_MHz": 15.3, "highest_NQR_line_MHz": 7.63}, "Au1": {"Vzz_1e21_V_per_m2": -5.23, "asymmetry": 0.0, "Vzz_axis": "along c", "isotope": "197Au", "quadrupole_coupling_size_MHz": 69.2, "highest_NQR_line_MHz": 34.6}, "Au2": {"Vzz_1e21_V_per_m2": -5.37, "asymmetry": 0.0, "Vzz_axis": "along c", "isotope": "197Au", "quadrupole_coupling_size_MHz": 71.1, "highest_NQR_line_MHz": 35.5}, "Au3": {"Vzz_1e21_V_per_m2": 15.7, "asymmetry": 0.64, "Vzz_axis": "at right angles to c", "isotope": "197Au", "quadrupole_coupling_size_MHz": 207, "highest_NQR_line_MHz": 110}, "Sn1": {"Vzz_1e21_V_per_m2": -0.49, "asymmetry": 0.0}, "Sn2": {"Vzz_1e21_V_per_m2": 1.77, "asymmetry": 0.12}}}, "ground_state": {"method": "r²SCAN", "program": "dft", "energy_above_hull_meV_per_atom": 30, "magnetic_order": "none"}, "notes_on_the_results": {"notes": ["By Löwdin's projections in the DFT code, Au1's d orbitals hold 9.66 electrons, and dxy + dx²−y² − (dxz + dyz)/2 − dz² is +0.01, with z along the axis of Vzz; Au2's d orbitals hold 9.66 electrons, and dxy + dx²−y² − (dxz + dyz)/2 − dz² is +0.02, with z along the axis of Vzz; Au3's d orbitals hold 9.65 electrons, and dxy + dx²−y² − (dxz + dyz)/2 − dz² is −0.05, with z along the axis of Vzz. These counts move charge from anions to cations, so they compare only between sites with like neighbours, and to about 0.03 electron. A positive imbalance makes Vzz more positive, but uneven p orbitals, which aren't counted, often outweigh it.", "The gradient at Au1, Au2 and Au3 is less sure than the known error says. Those of linear gold(I) were 11 to 38% too small, and those of square-planar gold(III) up to 1.9 mm/s off, most of all where the measured one is near zero.", "At Sr, Cu, Sn1 and Sn2, a coarser mesh of k-points may change the gradient by up to a quarter, or by 0.04 × 10²¹ V/m² where it is small."]}, "run_times": {"this_property": ["r²SCAN single point with electric field gradients (10 atoms, 1,620 k-points): 2.1 min on 4 vCPUs (Intel Xeon).", "r²SCAN single point with electric field gradients on a coarser k-mesh as a check (10 atoms, 768 k-points): 1.8 min on 4 vCPUs (Intel Xeon).", "r²SCAN single point (10 atoms, 384 k-points): 55 s on 4 vCPUs (AMD EPYC).", "Together these used 19 vCPU-minutes."]}}